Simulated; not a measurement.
{"fragment": "Zn(C2H5)(acac)", "formula": "ZnC7H12O2", "abbreviations": {"acac": "acetylacetonate, C5H7O2"}, "face": "Ni(111)", "about": "Part of a network of reactions for the thermal atomic layer deposition of Ni on itself. The slab was cut from the crystal at rev-vdW-DF2's lattice (a = 3.497 Å), and is 6.1 Å thick, with its lowest 50% of atoms held. It's a magnet in rev-vdW-DF2, with up to 0.7 μB on an atom, and the learned potentials that proposed its structures take no spin. In rev-vdW-DF2's tests of this slab with Cl, CO and an adatom, a finer k-mesh than the energies' moved an energy of adsorption by up to 0.01 eV (0.8%), a wider cell (where the site was the same) by 0.007 eV (0.4%), and more held layers by 0.01 eV (0.6%), where the percentages are of those energies' mean size. r²SCAN+rVV10 makes the clean slab a stronger magnet than rev-vdW-DF2 does (0.81 μB an atom against 0.65), and can stand apart on it: counted from CH₄ and H₂, it puts a C atom 0.48 eV higher, against at most 0.13 on the pure metals without spin.", "method": "Plane-wave PAW DFT. rev-vdW-DF2 made the structures and vibrations, from starts that learned potentials proposed, and r²SCAN+rVV10, optB88-vdW and RPBE are single points on those structures. optB88-vdW is close kin to rev-vdW-DF2, so their agreement shows little, and RPBE has no dispersion, so it binds large fragments too weakly. A star marks what is adsorbed. Each fragment is alone in its cell on a clean face, where a film that grows is crowded and rough. Energies are electronic, with no zero-point energy unless they say so. The slab is Ni100, with its lowest 50 atoms held, in a cell of 1.32 nm² by 25 Å, with a dipole correction. Its k-mesh is 2×2 shifted for structures and 2×2 shifted for energies, which are extrapolated from a Gaussian smearing of 0.2 eV. Each energy had a search for lower electronic states. rev-vdW-DF2's also tested for a magnet, and the other methods have spin only where it found one. Free molecules and solids were relaxed in rev-vdW-DF2 too, in cells and meshes of their own, and each method has one cutoff for them and the slab. Atoms count as bonded within 1.22 times the sum of their covalent radii plus 0.1 Å, and hollows of different stacking aren't told apart. Wavenumbers are with the slab held still, so by the reduced mass the stretch of a bond to one of its atoms is too low, by up to about half where that atom is much the lighter.", "search": "The learned potential PET-MAD relaxed 112 starts, which were made by docking it at random sites. It then tried 96 changes to the lowest. Another learned potential relaxed 144 more starts. DFT relaxed 4 of the proposed structures.", "known_errors": ["Against 9 binding energies of H, O and small molecules on Ru, Rh and Ir, derived from measurements, the mean absolute error was 0.33 eV (29% of the mean size) in rev-vdW-DF2, 0.49 (43%) in r²SCAN+rVV10, 0.33 (29%) in optB88-vdW and 0.29 (25%) in RPBE. In rev-vdW-DF2, all of them were too strong. RPBE's error is mostly that of NH₃ and two alkanes, which it binds too weakly or not at all. In rev-vdW-DF2, 7 differences between them of over 0.2 eV (0.61 on average) were 25% off, and 100% had the right sign. So rev-vdW-DF2 missed our pass mark (0.2 eV and 25%, with differences under 50% off and 85% right in sign). Trends between faces are barely tested. No measured case had a halogen, a precursor or a large ligand, or was on Mo or a compound.", "In all 26 whole reactions that were checked against tabulated enthalpies (of metal halides, carbonyls and RuO₄), all four methods put the way from the gaseous precursor to the film too far uphill, by a mean 1.6 to 1.9 eV a molecule (47% to 57% of the mean size). Their spread doesn't show this error, and how it's shared among the steps is unknown.", "A random 75 early fragments were searched again, about three times as hard and from another seed. In rev-vdW-DF2 that found a state over 0.1 eV lower (3% of a mean formation energy) in 6 of them, by at most 0.8 eV. The larger ones among them had had about 50 to 65 starts on PET-MAD, where later ones have 112."], "first_starts_that_became_something_else_on_PET-MAD": {"Zn(C2H5)* + acac*": 24, "Zn(acac)* + C2H5*": 6, "Zn(CH3C(O)CC(CH3)O)(C2H5)* + H*": 1, "Zn(CH3C(O)CC(CH3)O)* + C2H5* + H*": 1}, "adsorption_energy_eV": {"reaction": "Zn(C2H5)(acac)(g) → Zn(C2H5)(acac)*", "rev-vdW-DF2": -1.96, "r²SCAN+rVV10": -2.47, "optB88-vdW": -2.0, "RPBE": 0.49, "range": "2.96 eV, 171% of their mean size (0.51 eV without RPBE)", "signs": "differ, but only by RPBE's"}, "formation_energy_eV": {"reaction": "Zn(solid) + 7 CH4(g) + 2 H2O(g) → Zn(C2H5)(acac)* + 10 H2(g)", "rev-vdW-DF2": 5.0, "r²SCAN+rVV10": 5.4, "optB88-vdW": 4.79, "RPBE": 8.28, "range": "3.49 eV, 59% of their mean size (0.61 eV without RPBE)", "signs": "agree"}, "desorption": {"about": "Whole, by detailed balance with an ideal gas, assuming that every collision sticks with no barrier, on 15 sites a nm². It may react sooner. The adsorbate's atoms vibrate harmonically on a rigid slab, with imaginary modes and those under 50 cm⁻¹ raised to that, which understates the entropy of what is loosely bound.", "°C": [200, 300, 400], "rev-vdW-DF2_zero_point_change_on_adsorbing_eV": -0.06, "free_energy_of_adsorption_at_10_Pa_eV": {"rev-vdW-DF2": [-0.48, -0.17, 0.14], "r²SCAN+rVV10": [-1.0, -0.68, -0.37], "optB88-vdW": [-0.52, -0.2, 0.11]}, "log10_rate_constant_per_s": {"rev-vdW-DF2": [-1.4, 2.2, 4.7], "r²SCAN+rVV10": [-6.8, -2.3, 0.9], "optB88-vdW": [-1.7, 1.9, 4.5], "range": [5.4, 4.5, 3.8]}, "unbound_at_this_structure_or_too_weakly_bound_for_a_rate_in": ["RPBE"]}, "in_rev-vdW-DF2": {"bonded": "Zn to 3 Ni; C to 1 Ni (×3); O to 2 Ni; O to 1 Ni", "bonds_to_the_slab_Å": {"Zn1–Ni(s)": [2.46, 2.57, 2.78], "C13–Ni(s)": [2.0], "O14–Ni(s)": [2.05, 2.08], "C15–Ni(s)": [2.13], "C17–Ni(s)": [2.05], "O22–Ni(s)": [1.99]}, "own_bonds_Å": {"Zn1–C2": 1.98, "C2–C5": 1.52, "C9–C13": 1.51, "C13–O14": 1.37, "C13–C15": 1.46, "C15–C17": 1.46, "C17–C18": 1.51, "Zn1–O22": 2.2, "C17–O22": 1.34}, "bader_charge_e": -0.56, "bader_charges_e": {"Zn1": 0.74, "C2": -0.24, "C5": 0.04, "C9": 0.03, "C13": 0.48, "O14": -1.06, "C15": -0.13, "C17": 0.55, "C18": 0.02, "O22": -1.09}, "work_function_eV": {"clean": 5.34, "with_it": 4.58}, "d_band_centre_of_the_bonded_atoms_when_clean_eV": -1.46, "moment_of_the_cell_μB": {"clean": 64.57, "with_it": 63.01}, "largest_move_of_a_slab_atom_Å": 0.15, "wavenumbers_cm-1": "36 47 66 70 77 80 119 134 144 167 180 214 220 228 229 236 255 275 308 363 377 457 475 487 545 608 616 800 826 887 894 924 940 979 988 993 998 1091 1113 1165 1207 1221 1237 1343 1345 1357 1376 1400 1402 1407 1415 1417 1433 1440 2904 2904 2905 2935 2954 2957 2969 2975 2992 3012 3022 3031", "poses_and_their_eV_above_it_on_the_structures_mesh": [["Zn to 3 Ni; C to 1 Ni (×3); O to 2 Ni; O to 1 Ni", 0.0], ["Zn to 3 Ni; C to 1 Ni (×3); O to 1 Ni; O to 2 Ni", 0.02]], "structure_Å": "Zn1 0.00 0.00 2.10; C2 -0.96 -0.29 3.81; H3 -0.74 0.58 4.43; H4 -0.48 -1.17 4.27; C5 -2.47 -0.49 3.64; H6 -2.96 -0.67 4.61; H7 -2.95 0.39 3.18; H8 -2.69 -1.35 2.99; C9 1.75 3.93 2.92; H10 2.70 4.49 2.97; H11 0.95 4.62 2.61; H12 1.51 3.55 3.93; C13 1.86 2.77 1.97; O14 0.67 2.17 1.66; C15 3.07 1.96 1.98; H16 3.93 2.50 2.41; C17 3.21 0.51 2.08; C18 4.38 -0.03 2.86; H19 5.27 0.62 2.79; H20 4.08 -0.11 3.92; H21 4.64 -1.04 2.52; O22 2.17 -0.34 1.98; Ni(s) -0.22 -1.16 -0.05; Ni(s) -1.48 0.99 -0.03; Ni(s) 0.98 1.02 -0.04; Ni(s) 2.36 3.20 0.08; Ni(s) -0.20 3.17 0.09; Ni(s) 3.59 1.05 0.13; Ni(s) 2.28 -1.10 0.15"}, "doubts": ["Some of these results are doubtful; see the notes after them."], "notes_on_the_results": {"doubts": ["In DFT 1 of its 4 starts didn't stay whole, and the lowest of those became Zn(C2H5)* + acac*, so this minimum may be a high and short-lived one, whose energy is no guide to how strongly the face binds it."]}, "run_times": ["a search for a fragment's poses with the learned potential PET-MAD (122 atoms): 1,784 s on 16 vCPUs (Intel Xeon).", "relaxations with a learned potential, and not DFT (122 atoms): 37 s on one shared H100.", "rev-vdW-DF2 relaxation of a slab, 5 runs (100 to 122 atoms): 535 to 2,072 s each on 16 vCPUs (AMD EPYC, Intel Xeon).", "rev-vdW-DF2 single point on a slab, with a search for lower electronic states, 3 runs (100 to 122 atoms): 339 to 614 s each on 16 vCPUs (AMD EPYC, Intel Xeon).", "r²SCAN+rVV10 single point on a slab, with a search for lower electronic states, 2 runs (100 to 122 atoms): 732 to 890 s each on 16 vCPUs (AMD EPYC, Intel Xeon).", "optB88-vdW single point on a slab, with a search for lower electronic states, 2 runs (100 to 122 atoms): 430 to 526 s each on 16 vCPUs (AMD EPYC, Intel Xeon).", "RPBE single point on a slab, with a search for lower electronic states, 2 runs (100 to 122 atoms): 302 to 389 s each on 16 vCPUs (AMD EPYC, Intel Xeon).", "rev-vdW-DF2 force constants of an adsorbate by finite differences in the DFT code, 4 runs (122 atoms): 1,711 to 3,494 s each on 16 vCPUs (AMD EPYC, Intel Xeon)."]}